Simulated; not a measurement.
{"material": "amorphous SiO₂/largely crystalline HfO₂ with an oxide layer of 75% Zr and 25% Nd", "family": "dipole layers between amorphous silica and largely crystalline hafnia", "design": {"dopant": "Zr", "codopant": "Nd", "share": 25}, "added_cations_1e14_per_cm2": {"Nd": 1.81, "Zr": 5.44}, "method": "Learned potentials made this structure. NEP89 quenched the two films, and PET-MAD relaxed them, and then, with every mass set to 25 u, melted the middle of the stack at 5000 K, held it at 3200 K for 4.5 ps, cooled it to 1400 K in 9 ps and then to 100 K, and relaxed it. r²SCAN in our DFT code at 500 eV (PAW, Γ point, dipole correction) then relaxed it for up to 12 steps, towards 0.12 eV/Å. Atoms tagged 0 stayed where the potentials put them, and those tagged 2 moved as one body. The undoped stacks' and crystalline oxides' values were calculated beforehand in our DFT code, with the same PAW files. A threshold shift is the vacuum step of a blank, which is the same stack with a layer of HfO₂, less this stack's. The learned potential is poor for open 4f shells, so it melted La in place of Nd, and only the DFT relaxation tells the two apart. There Nd is trivalent, with its 4f electrons held in the core, so their levels are left out of the gap.", "check_against_measurements": "This method missed its check: for six elements, differences between mean shifts were 0.32 V off, where 0.25 was allowed and predicting no change gives 0.44. That supports a large change's direction, and not its size. The other quantities are unchecked. No measured shift was compared for Nd. No measured shift was compared for Zr.", "limits": "There is no silicon channel, gate metal or fixed charge, and the layer was put at the interface by hand. The potentials have no explicit long-range electrostatics. PET-MAD's energies favour large dipoles more than r²SCAN's do, so it probably exaggerates differences between layers. The slab's free faces can set its gap. The melt's height is fixed by an assumed volume for each oxide, which the added thickness mostly repeats.", "note": "This is one small glass. Its step scatters from glass to glass by 0.6 to 1.2 V, depending on the layer, so only the mean of many is a prediction. A state's shares are as our DFT code divides it among the atoms, and another division would give other shares.", "caution": "Some of these results are doubtful; see the notes after them.", "zero_of_the_shifts": "The blank only adds HfO₂ to HfO₂, which should shift nothing, yet its vacuum step lies 0.26 ± 0.05 V from that of the stack with no layer, for an unknown cause. So the zero of these shifts is unsure by about that much, and those from the blank were mostly more negative than the measured ones. This layer's mean shift is negative from the blank and positive from the stack with no layer, so the calculation doesn't show which way it moves a threshold.", "threshold_shift_of_all_cells_V": {"mean": -0.208, "standard_error": 0.073, "cells": 128, "mean_from_the_stack_with_no_layer": 0.056}, "r2SCAN": {"vacuum_step_hafnia_less_silica_eV": -1.338, "slab_gap_eV": 4.264, "highest_filled_state_shares": {"Si": 0.01, "O": 0.95, "Hf": 0.01, "Nd": 0.01, "Zr": 0.02}, "lowest_empty_state_shares": {"Si": 0.0, "O": 0.41, "Hf": 0.55, "Nd": 0.0, "Zr": 0.04}, "threshold_shift_V": -0.142, "largest_force_left_eV_per_angstrom": 0.067, "dopants": {"Nd": {"effective_coordination_number": 5.01, "oxygen_bond_angstrom": 2.398, "share_of_its_oxygens_on_Si": 0.6, "share_of_its_oxygens_on_Hf": 0.3}, "Zr": {"effective_coordination_number": 5.42, "oxygen_bond_angstrom": 2.098, "share_of_its_oxygens_on_Si": 0.24, "share_of_its_oxygens_on_Hf": 0.66}}, "Si_O_Si_bridges": 43, "oxygens_on_one_Si": 10, "O_O_bonds": 0}, "structure_from_the_learned_potentials": {"cell_angstrom": [10.5, 10.5, 29.0], "elements": "Si O Si O O O O O O Si O O Si O O O Si O O O Si O O O Si O O O O O Si O Si Si Si Si Si Si O O O O O Si Si O O O Si O O Si O Si Si O O Si O Si O O O O Si O O O O O Si O O Hf O O O O O O O O Hf Hf O Hf O O Hf O O O O O O O O O Hf Hf Hf Hf Hf Hf Hf O Hf O O O O O Hf Hf Hf Hf O O O Hf O O O Hf O O O Hf O O O O O Hf Hf O O O O Hf O Hf O O O O O O Nd Zr O O O O O O O Nd Zr Zr O O Zr O O Zr Zr", "tags": "00101001100001000111111100000101000011100011011011010110011001000110111021122122111211212121211222121211122111121121221122221122221212211212122111111111111111111111111", "positions_angstrom": [[4.132, 8.754, 5.889], [2.688, 8.373, 5.187], [8.504, 10.221, 13.006], [7.721, 10.191, 6.25], [8.156, 0.995, 12.047], [3.812, 10.216, 6.496], [1.936, 1.716, 6.007], [4.435, 2.682, 10.238], [7.456, 6.29, 12.13], [5.612, 3.394, 6.601], [0.353, 2.418, 8.097], [10.269, 0.332, 6.603], [8.254, 7.881, 8.424], [9.409, 2.886, 10.263], [8.756, 3.938, 7.859], [3.432, 5.638, 8.307], [9.342, 2.672, 8.69], [3.199, 0.566, 10.954], [2.602, 6.736, 18.295], [9.446, 5.638, 14.55], [3.541, 7.57, 11.499], [5.813, 5.008, 10.381], [8.412, 3.592, 12.738], [1.26, 6.216, 9.699], [0.407, 1.832, 6.559], [3.043, 1.366, 8.276], [9.001, 9.326, 8.407], [4.945, 4.82, 6.177], [0.233, 7.231, 5.508], [8.372, 8.826, 12.191], [9.237, 6.753, 5.947], [3.351, 7.848, 9.912], [8.638, 3.799, 6.232], [2.546, 6.866, 8.932], [3.883, 5.871, 6.752], [1.753, 7.31, 6.034], [0.921, 6.054, 11.267], [8.996, 4.106, 14.3], [6.959, 2.744, 10.712], [9.83, 2.774, 5.731], [2.514, 5.866, 5.857], [5.71, 3.415, 8.205], [1.866, 2.688, 10.344], [3.419, 0.053, 12.476], [7.04, 8.724, 6.031], [9.865, 10.343, 13.872], [3.27, 8.902, 12.346], [8.46, 1.379, 8.212], [5.781, 3.475, 9.841], [0.088, 1.947, 12.261], [4.424, 7.41, 6.777], [8.514, 7.356, 11.508], [5.634, 8.903, 5.226], [5.939, 5.712, 11.864], [1.224, 2.992, 11.805], [9.16, 6.843, 7.57], [8.917, 5.226, 5.519], [3.133, 1.803, 9.872], [8.078, 7.431, 9.941], [3.354, 1.25, 6.708], [6.888, 8.104, 7.552], [1.915, 1.701, 15.984], [7.098, 3.296, 5.935], [4.581, 2.198, 6.196], [8.854, 0.055, 7.362], [2.196, 0.136, 13.59], [2.24, 10.372, 18.301], [1.863, 7.658, 7.654], [10.084, 6.899, 11.626], [5.01, 7.051, 11.808], [8.425, 2.52, 11.504], [8.114, 7.74, 5.284], [9.037, 1.473, 23.759], [6.761, 1.674, 18.137], [7.941, 4.963, 20.175], [6.228, 1.47, 23.809], [9.038, 4.975, 23.756], [2.683, 4.848, 20.032], [1.298, 3.222, 21.997], [3.794, 8.471, 23.76], [1.488, 8.472, 16.387], [5.046, 8.732, 19.357], [1.433, 4.877, 18.243], [10.332, 10.22, 23.386], [7.706, 3.649, 15.147], [3.984, 3.24, 19.664], [3.788, 1.478, 23.755], [10.475, 4.965, 19.806], [7.666, 1.472, 22.286], [7.937, 6.602, 18.181], [3.829, 6.721, 21.8], [9.919, 1.109, 16.091], [9.044, 8.474, 23.759], [4.932, 1.141, 18.854], [2.812, 3.146, 18.018], [3.785, 4.975, 23.76], [6.227, 4.971, 23.81], [3.823, 3.229, 21.8], [6.642, 4.954, 18.591], [5.082, 6.722, 23.386], [6.682, 8.239, 18.279], [2.417, 4.973, 22.284], [9.378, 3.19, 19.649], [0.21, 6.708, 15.698], [9.339, 6.653, 19.651], [6.548, 3.222, 21.996], [10.335, 6.722, 23.381], [5.431, 3.358, 18.036], [10.336, 1.339, 19.604], [7.795, 1.471, 20.083], [2.628, 8.484, 20.147], [9.074, 3.221, 21.802], [0.735, 1.284, 17.635], [1.318, 8.439, 18.417], [7.665, 4.972, 22.285], [3.672, 10.29, 19.711], [9.077, 10.22, 21.802], [0.979, 4.973, 23.807], [10.371, 3.303, 14.543], [9.151, 10.167, 19.653], [0.978, 1.471, 23.813], [6.234, 8.474, 23.811], [6.552, 10.221, 21.994], [5.078, 3.222, 23.384], [5.454, 6.582, 18.081], [7.828, 8.458, 20.055], [6.553, 6.723, 21.999], [5.085, 10.22, 23.384], [1.302, 10.222, 21.997], [3.828, 10.219, 21.803], [2.27, 2.902, 13.062], [9.078, 6.724, 21.799], [10.229, 9.883, 17.872], [2.421, 8.473, 22.286], [2.414, 1.473, 22.286], [2.831, 1.573, 20.273], [0.107, 6.664, 17.892], [1.304, 6.724, 21.992], [0.71, 4.554, 11.792], [10.328, 3.221, 23.386], [5.212, 4.96, 20.01], [7.67, 8.472, 22.287], [0.985, 8.471, 23.809], [7.753, 10.312, 18.07], [7.968, 3.308, 18.184], [4.81, 0.424, 13.226], [3.806, 10.407, 15.939], [6.719, 8.878, 16.38], [6.112, 2.705, 13.916], [5.488, 9.804, 15.072], [9.353, 8.197, 15.715], [1.544, 5.162, 16.212], [4.385, 8.173, 14.72], [0.187, 3.229, 18.016], [10.386, 8.413, 19.898], [6.014, 1.27, 16.236], [1.595, 7.089, 14.277], [2.801, 4.843, 14.234], [8.732, 9.916, 16.049], [3.89, 1.922, 16.612], [7.431, 10.308, 14.258], [5.341, 4.743, 13.005], [4.042, 6.748, 19.624], [4.241, 3.236, 15.226], [2.399, 6.464, 11.932], [2.548, 8.824, 14.769], [0.627, 1.506, 14.284]]}, "structure_after_r2SCAN": {"cell_angstrom": [10.5, 10.5, 29.0], "elements": "Si O Si O O O O O O Si O O Si O O O Si O O O Si O O O Si O O O O O Si O Si Si Si Si Si Si O O O O O Si Si O O O Si O O Si O Si Si O O Si O Si O O O O Si O O O O O Si O O Hf O O O O O O O O Hf Hf O Hf O O Hf O O O O O O O O O Hf Hf Hf Hf Hf Hf Hf O Hf O O O O O Hf Hf Hf Hf O O O Hf O O O Hf O O O Hf O O O O O Hf Hf O O O O Hf O Hf O O O O O O Nd Zr O O O O O O O Nd Zr Zr O O Zr O O Zr Zr", "tags": "00101001100001000111111100000101000011100011011011010110011001000110111021122122111211212121211222121211122111121121221122221122221212211212122111111111111111111111111", "positions_angstrom": [[4.132, 8.754, 5.889], [2.688, 8.373, 5.187], [8.382, 10.134, 12.889], [7.721, 10.191, 6.25], [8.097, 0.869, 11.878], [3.812, 10.216, 6.496], [1.936, 1.716, 6.007], [4.338, 2.718, 10.228], [7.44, 6.176, 12.099], [5.612, 3.394, 6.601], [0.353, 2.418, 8.097], [10.269, 0.332, 6.603], [8.254, 7.881, 8.424], [9.306, 2.917, 10.253], [8.756, 3.938, 7.859], [3.432, 5.638, 8.307], [9.342, 2.672, 8.69], [3.113, 0.539, 10.876], [2.392, 6.556, 18.077], [9.24, 5.519, 14.41], [3.548, 7.514, 11.467], [5.777, 4.975, 10.375], [8.185, 3.436, 12.725], [1.244, 6.245, 9.689], [0.407, 1.832, 6.559], [3.043, 1.366, 8.276], [9.001, 9.326, 8.407], [4.945, 4.82, 6.177], [0.233, 7.231, 5.508], [8.246, 8.726, 12.123], [9.237, 6.753, 5.947], [3.396, 7.825, 9.888], [8.638, 3.799, 6.232], [2.546, 6.866, 8.932], [3.883, 5.871, 6.752], [1.753, 7.31, 6.034], [0.894, 6.045, 11.248], [8.752, 3.991, 14.26], [6.85, 2.645, 10.668], [9.83, 2.774, 5.731], [2.514, 5.866, 5.857], [5.71, 3.415, 8.205], [1.783, 2.677, 10.336], [3.287, 0.006, 12.386], [7.04, 8.724, 6.031], [9.736, 10.244, 13.76], [3.183, 8.853, 12.263], [8.46, 1.379, 8.212], [5.715, 3.45, 9.828], [-0.034, 1.939, 12.193], [4.424, 7.41, 6.777], [8.473, 7.264, 11.474], [5.634, 8.903, 5.226], [5.903, 5.657, 11.859], [1.11, 2.994, 11.778], [9.16, 6.843, 7.57], [8.917, 5.226, 5.519], [3.06, 1.816, 9.854], [8.055, 7.355, 9.909], [3.354, 1.25, 6.708], [6.888, 8.104, 7.552], [1.73, 1.507, 15.862], [7.098, 3.296, 5.935], [4.581, 2.198, 6.196], [8.854, 0.055, 7.362], [2.036, 0.078, 13.444], [2.009, 10.169, 18.115], [1.863, 7.658, 7.654], [10.064, 6.903, 11.608], [5.02, 7.034, 11.817], [8.316, 2.429, 11.447], [8.114, 7.74, 5.284], [8.791, 1.289, 23.534], [6.548, 1.484, 17.94], [7.706, 4.786, 19.948], [5.982, 1.287, 23.585], [8.792, 4.792, 23.532], [2.454, 4.677, 19.818], [1.052, 3.038, 21.773], [3.547, 8.288, 23.536], [1.31, 8.323, 16.21], [4.814, 8.555, 19.114], [1.22, 4.701, 18.025], [10.086, 10.036, 23.161], [7.446, 3.609, 15.117], [3.754, 3.073, 19.455], [3.542, 1.294, 23.53], [10.247, 4.801, 19.602], [7.419, 1.289, 22.062], [7.714, 6.423, 17.95], [3.583, 6.537, 21.576], [9.723, 0.967, 15.979], [8.798, 8.29, 23.535], [4.683, 0.945, 18.578], [2.603, 3.004, 17.813], [3.539, 4.792, 23.536], [5.981, 4.787, 23.586], [3.577, 3.045, 21.576], [6.415, 4.773, 18.351], [4.836, 6.538, 23.161], [6.454, 8.048, 18.046], [2.171, 4.789, 22.06], [9.151, 3.033, 19.437], [0.063, 6.554, 15.491], [9.104, 6.473, 19.43], [6.302, 3.039, 21.772], [10.089, 6.538, 23.157], [5.212, 3.159, 17.837], [10.073, 1.159, 19.416], [7.53, 1.279, 19.873], [2.403, 8.297, 19.93], [8.828, 3.037, 21.578], [0.532, 1.105, 17.495], [1.089, 8.25, 18.224], [7.419, 4.789, 22.061], [3.452, 10.106, 19.49], [8.831, 10.037, 21.577], [0.732, 4.789, 23.583], [10.082, 3.144, 14.538], [8.908, 9.974, 19.447], [0.732, 1.287, 23.589], [5.988, 8.29, 23.587], [6.305, 10.037, 21.769], [4.832, 3.039, 23.159], [5.225, 6.402, 17.849], [7.58, 8.274, 19.829], [6.307, 6.54, 21.775], [4.839, 10.037, 23.16], [1.055, 10.039, 21.773], [3.582, 10.035, 21.578], [2.122, 2.932, 13.054], [8.832, 6.54, 21.575], [10.007, 9.684, 17.692], [2.174, 8.29, 22.062], [2.168, 1.289, 22.062], [2.602, 1.396, 20.042], [-0.107, 6.484, 17.681], [1.058, 6.54, 21.767], [0.604, 4.553, 11.738], [10.082, 3.037, 23.162], [4.991, 4.788, 19.78], [7.424, 8.289, 22.063], [0.739, 8.287, 23.584], [7.53, 10.13, 17.863], [7.748, 3.118, 17.981], [4.677, 0.383, 13.133], [3.627, 10.252, 15.753], [6.551, 8.692, 16.155], [5.941, 2.604, 13.842], [5.332, 9.668, 14.899], [9.209, 8.051, 15.501], [1.407, 5.01, 16.0], [4.192, 8.032, 14.577], [-0.015, 3.055, 17.842], [10.15, 8.224, 19.709], [5.826, 1.112, 16.015], [1.449, 6.964, 14.094], [2.821, 4.848, 14.117], [8.576, 9.749, 15.879], [3.711, 1.772, 16.44], [7.275, 10.24, 14.103], [5.24, 4.691, 12.972], [3.82, 6.574, 19.401], [4.077, 3.12, 15.089], [2.43, 6.37, 11.876], [2.371, 8.735, 14.611], [0.449, 1.433, 14.207]]}, "notes_on_the_results": {"known_limit": "Where our DFT code holds a lanthanide's 4f shell in the core, it uses pslibrary's PAW files with an added f projector. That projector was set by agreement with VASP, so a repeat in VASP isn't wholly independent. "}, "run_times": ["melt and quench of 2 cells with the learned potential PET-MAD, 64 runs (167 atoms): 2,151 to 5,577 s each on 4 vCPUs (AMD EPYC, Intel Xeon).", "r²SCAN relaxation in our DFT code, 128 runs (167 atoms): 138 to 775 s each on 16 vCPUs (AMD EPYC, Intel Xeon).", "HSE06 single point in our DFT code, 4 runs (167 atoms): 468 to 963 s each on 16 vCPUs (AMD EPYC, Intel Xeon)."]}